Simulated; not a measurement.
{"formula": "CaGeSi", "space_group": "R-3m", "property": "electric field gradients and quadrupole couplings", "method": {"name": "r²SCAN", "program": "dft", "known_error": "In our tests on 74 crystals, 83 quadrupole couplings of various elements lay typically 10% from the measured ones, and within 25% four times in five, though small ones can be far off."}, "notes": ["The gradients are for atoms at rest. Vzz is the tensor's principal value of largest size. A coupling is the size of eQVzz/h, for the isotope's tabulated quadrupole moment Q (Stone, IAEA, INDC(NDS)-0833, 2021). A site's number counts its element's sites in the structure's order."], "caution": "Some of these results are doubtful; see the notes after them.", "structure": {"cell": {"a": 3.9, "c": 31.569}, "sites": [["Ca", "3a", 0, 0, 0], ["Ca", "3b", 0, 0, 0.5], ["Ge", "6c", 0, 0, 0.0998], ["Si", "6c", 0, 0, 0.4006]], "relaxed_in": "r²SCAN", "starting_structure": "a calculated one from the Alexandria database"}, "values": {"sites": {"Ca1": {"Vzz_1e21_V_per_m2": -1.35, "asymmetry": 0.0, "Vzz_axis": "along c (towards a neighbouring Ge)", "isotope": "43Ca", "quadrupole_coupling_size_MHz": 1.33, "highest_NQR_line_MHz": 0.285}, "Ca2": {"Vzz_1e21_V_per_m2": -1.61, "asymmetry": 0.0, "Vzz_axis": "along c (towards a neighbouring Si)", "isotope": "43Ca", "quadrupole_coupling_size_MHz": 1.58, "highest_NQR_line_MHz": 0.34}, "Ge": {"Vzz_1e21_V_per_m2": -7.01, "asymmetry": 0.0, "isotope": "73Ge", "quadrupole_coupling_size_MHz": 33.2, "highest_NQR_line_MHz": 5.54}, "Si": {"Vzz_1e21_V_per_m2": -3.49, "asymmetry": 0.0}}}, "ground_state": {"method": "r²SCAN", "program": "dft", "energy_above_hull_meV_per_atom": 21, "magnetic_order": "none"}, "notes_on_the_results": {"notes": ["At Ge and Si, a coarser mesh of k-points may change the gradient by up to a quarter, or by 0.04 × 10²¹ V/m² where it is small.", "The remaining notes are on the crystal's structure and ground state.", "Another structure of this formula, one from OQMD in space group R-3m too but with its atoms arranged differently, lies 11 meV per atom below the crystal."]}, "run_times": {"this_property": ["r²SCAN single point with electric field gradients (6 atoms, 3,267 k-points): 15 s on 16 vCPUs (Intel Xeon).", "r²SCAN single point with electric field gradients (6 atoms, 1,352 k-points): 24 s on 4 vCPUs (Intel Xeon).", "Together these used 5.6 vCPU-minutes."]}}